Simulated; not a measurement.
{"formula": "AuInO2", "space_group": "R-3m", "property": "effective masses", "method": {"name": "r²SCAN without spin–orbit coupling or phonons, as the bare bands' conductivity masses, averaged over each edge's carriers at 300 K", "program": "The DFT code and BoltzTraP2 26.3.1"}, "notes": ["A carrier's mass is the harmonic mean over directions.", "The distance to the next band is the least at one k-point, among the states within 0.1 eV of the edge.", "Spin–orbit coupling on its heavy atoms can change the masses markedly.", "Coordinates of k are in the reciprocal axes of the conventional cell.", "The remaining notes are on the crystal's structure and ground state.", "The gap of an oxide of Zn, Cd, In or tetravalent Sn in r²SCAN is often half the real one."], "caution": "Some of these results are doubtful; see the notes after them.", "values": {"electron_mass_mₑ": 0.41, "electron_masses_by_direction_mₑ": {"in the ab plane": 0.42, "along c": 0.4}, "electron_density_of_states_mass_mₑ": 0.41, "effective_density_of_conduction_states_at_300_K_per_cm3": 6.5e+18, "conduction_bottom_at": "Γ", "distance_to_the_next_conduction_band_eV": 3.66, "hole_mass_mₑ": 0.66, "hole_masses_by_direction_mₑ": {"in the ab plane": 0.48, "along c": 2.9}, "hole_density_of_states_mass_mₑ": 3.4, "effective_density_of_valence_states_at_300_K_per_cm3": 1.6e+20, "valence_top_at": "zone-boundary point k = (0, 0.5, 1)", "distance_to_the_next_valence_band_eV": 0.88}, "structure": {"cell": {"a": 3.32, "c": 18.549}, "sites": [["Au", "3a", 0, 0, 0], ["In", "3b", 0, 0, 0.5], ["O", "6c", 0, 0, 0.1105]], "relaxed_in": "r²SCAN", "starting_structure": "a calculated one from the Open Quantum Materials Database"}, "ground_state": {"method": "r²SCAN", "program": "dft", "energy_above_hull_meV_per_atom": 26, "magnetic_order": "none"}, "notes_on_the_results": {"notes": ["The gap of these bands, 0.27 eV, is well under HSE06's with spin–orbit coupling, 0.95, so their edges may be other states than the real ones, or have other shapes."], "on_the_method": {"known_error": "These bands' gap is far from HSE06's, which our tests don't cover, and a light band's mass can then be off by a factor of two or more."}}, "run_times": {"this_property": ["r²SCAN single point with band energies, 5 runs (4 atoms, 400 k-points): from 7 s (bands at 132 k-points) to 12 s (bands at 320 k-points) on 4 vCPUs (AMD EPYC), summing to 45 s.", "BoltzTraP2, band interpolation and Boltzmann transport (4 atoms, 2 bands, 639 irreducible k-points): 14 s on 4 vCPUs (AMD EPYC).", "Together these used 3.9 vCPU-minutes."]}}